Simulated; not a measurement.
{"formula": "NaGe2N3", "space_group": "Cmc2_1", "property": "electronic permittivity and Born charges", "method": {"name": "HSE06 perturbation theory, with the ions held, on the structure from r²SCAN", "program": "dft", "known_error": "In our tests of HSE06 on 19 crystals without moments, the electronic permittivity was typically 2% from the measured one, and at worst 35% too low."}, "notes": ["The indices and the reflectance, at normal incidence, hold well below the gap and above the vibrations, and the polarisability is by Clausius and Mossotti's relation. A single permittivity is a mean over directions, and the single index and the reflectance follow from the mean electronic permittivity. The principal indices are listed lowest first, and the birefringence is their spread.", "Tensors have x along a and y in the plane of a and b, and a Born tensor is that of the atom at its site's listed position, with a row for each direction of the field. An element's sites are numbered in the structure's order.", "The structure's stability wasn't tested in HSE06.", "The remaining notes are on the crystal's structure and ground state.", "The gap in r²SCAN is typically 20 to 30% too narrow, by our tests."], "caution": "Some of these results are doubtful; see the notes after them.", "structure": {"cell": {"a": 9.873, "b": 5.778, "c": 5.124}, "sites": [["Na", "4a", 0, 0.1623, 0], ["Ge", "8b", 0.1681, 0.3434, 0.4676], ["N", "4a", 0, 0.243, 0.5371], ["N", "8b", 0.2091, 0.3679, 0.1125]], "relaxed_in": "r²SCAN", "starting_structure": "a calculated one from the Materials Project"}, "values": {"electronic_permittivity": 4.44, "refractive_index": 2.11, "principal_refractive_indices": [2.076, 2.098, 2.15], "birefringence": 0.075, "reflectance_below_the_gap": 0.127, "electronic_polarisability_Å3_per_formula_unit": 9.32, "electronic_permittivity_tensor": [[4.62, 0, 0], [0, 4.31, 0], [0, 0, 4.4]], "born_charges_e": [{"site": "Na", "mean": 1.05, "tensor": [[1.04, 0, 0], [0, 1.07, 0.03], [0, 0.02, 1.04]]}, {"site": "Ge", "mean": 3.33, "tensor": [[3.58, 0.3, -0.15], [-0.39, 3.14, -0.1], [0.21, -0.01, 3.26]]}, {"site": "N1", "mean": -2.43, "tensor": [[-3.71, 0, 0], [0, -1.8, 0], [0, -0.01, -1.79]]}, {"site": "N2", "mean": -2.64, "tensor": [[-2.25, 0.61, 0.47], [0.67, -2.78, 0.08], [0.32, 0.18, -2.88]]}]}, "ground_state": {"method": "r²SCAN", "program": "dft", "energy_above_hull_meV_per_atom": 0, "magnetic_order": "none"}, "notes_on_the_results": {"notes": ["Those differ slightly, which adds to the error of any difference between the runs, and can by itself fail a check.", "The field's first k-mesh was too coarse, so HSE06's response is from a finer one."]}, "run_times": {"this_property": ["HSE06 single point (12 atoms, 16 k-points): 9 s on 16 vCPUs (AMD EPYC).", "HSE06 DFPT permittivity and Born charges with their ground state (12 atoms, 16 k-points): 3.9 min on 16 vCPUs (AMD EPYC).", "HSE06 DFPT permittivity and Born charges with their ground state (12 atoms, 64 k-points, further k-points of its own for the field's response): 68 s on 16 vCPUs (AMD EPYC).", "Together these used 82 vCPU-minutes."]}}